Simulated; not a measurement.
{"formula": "Rb6BaI8", "space_group": "Fm-3m", "property": "refractive index and optical absorption", "method": {"name": "r²SCAN with spin–orbit coupling, by independent particles, with the shift that would give HSE06's gap without the coupling, and without excitons, local fields or phonons", "program": "dft", "known_error": "In our tests it missed 15 measured gaps of compounds of Tl, Pb or Bi by 0.4 eV on average, mostly too low, and eight refractive indices were 4% too high."}, "notes": ["Each transition is smeared by 0.1 eV, which limits how well an onset is placed.", "The onsets rest on HSE06's gap, which is too narrow in such halides, and leave out excitons, which lower a real edge and so take back part of that error. In our tests on five, that gap lay from 1.5 eV under the measured edge of absorption to 0.3 above it.", "The remaining notes are on the crystal's structure and ground state.", "The gap of a halide in r²SCAN+rVV10 is typically 25 to 35% too narrow, by our tests.", "With spin–orbit coupling a gap in r²SCAN+rVV10 is usually too narrow, so it needn't be nearer the real one than the gap without."], "structure": {"cell": {"a": 14.595}, "sites": [["Rb", "24d", 0, 0.25, 0.25], ["Ba", "4a", 0, 0, 0], ["I", "8c", 0.25, 0.25, 0.25], ["I", "24e", 0.2358, 0, 0]], "relaxed_in": "r²SCAN+rVV10", "starting_structure": "a calculated one from the Alexandria database"}, "values": {"refractive_index_at_long_wavelengths": 1.7, "electronic_permittivity": 2.89, "refractive_index_at_589_nm": 1.74, "abbe_number": 25, "onset_of_direct_absorption_at_1_per_μm_eV": 4.76, "onset_above_band_gap_eV": 0.02, "onset_of_direct_absorption_at_10_per_μm_eV": 5.27, "direct_absorption_at_589_nm_per_μm": 0, "efficiency_of_an_ideal_solar_cell_0.5_μm_thick_by_direct_absorption_percent": 0.0}, "ground_state": {"method": "r²SCAN+rVV10", "program": "dft", "energy_above_hull_meV_per_atom": 27, "magnetic_order": "none"}, "notes_on_the_results": {"notes": ["Every transition is moved up by 0.37 eV, which without the coupling would make the least direct gap 5.05 eV, as in HSE06. The coupling narrows r²SCAN's least direct gap by 0.31 eV, to 4.37 eV, which the shift makes 4.74 eV. It narrows r²SCAN's band gap by 0.31 eV, and the same change turns the 5.05 eV in HSE06 into 4.74 eV.", "Up to 12 eV, the mean ε₂, smoothed by 0.1 eV, has peaks of 4.5 at 7.1 eV and 3.9 at 8.2 eV.", "Without the coupling, by the same functional and shift, absorption would reach 1 per μm at 5.05 eV, which is at its band gap of 5.05 eV; the index at 589 nm would be 1.74; the Abbe number would be 26.0; a film's efficiency would be 0.0%."]}, "run_times": {"this_property": ["r²SCAN single point, 2 runs (15 atoms): 10 s (16 k-points) and 19 s (4×4×4 k-mesh) on 4 vCPUs (Intel Xeon).", "r²SCAN single point with band energies, 2 runs (15 atoms, 16 k-points): 13 s (bands at 2 k-points) and 15 s (bands at 8 k-points) on 4 vCPUs (Intel Xeon).", "HSE06 single point with band energies (15 atoms, 2×2×2 k-mesh, bands at 1 k-point): 10 s on 16 vCPUs (Intel Xeon).", "r²SCAN+SOC single point with band energies (15 atoms, 16 k-points, with a search for the band edges over many further k-points): 18 s on 16 vCPUs (Intel Xeon).", "r²SCAN+SOC single point with independent-particle optics (15 atoms, 16 k-points, 2,000-point k-mesh for the optics, 460 bands): 9.6 min on 16 vCPUs (Intel Xeon).", "r²SCAN single point with independent-particle optics (15 atoms, 16 k-points, 2,000-point k-mesh for the optics, 230 bands): 2.4 min on 16 vCPUs (Intel Xeon).", "r²SCAN single point with independent-particle optics (15 atoms, 3×3×3 k-mesh, 230 bands, k·p interpolation between the k-points): 72 s on 4 vCPUs (Intel Xeon).", "Together these used 3.5 vCPU-hours."]}}